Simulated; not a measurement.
{"material": "amorphous Sc₂O₃", "defect": "H in place of O", "method": "These results are calculated by density functional theory, in the hybrid HSE06 unless a key names another functional. The film is modelled by 6 periodic cells, with no surface, which were chosen from 11 for a low energy and a wide gap. First the learned potential PET-MAD-S 1.6 quenched them from the melt at about 300 K/ps, with springs to keep hot anions from pairing. r²SCAN then aged each by keeping whichever of over 100 local disturbances lowered it, and r²SCAN+rVV10 relaxed it to zero stress. Plain r²SCAN then relaxed its atoms once more. Each site is a random O atom of a cell. The film only relaxes about the defect, and isn't melted or annealed with it, so an impurity that was there during growth may be bonded otherwise. Our plane-wave PAW DFT code relaxed each charge at fixed volume and spin, first in r²SCAN (500 eV) from distorted starts and from the neighbouring charges' structures, and then in HSE06 (450 eV) from the best of those, at Γ. Spin–orbit coupling and zero-point motion are left out. Charged cells have Kumagai and Oba's correction, and vertical levels that of Gake et al., both in our own code, with the film's dielectric constants from perturbation theory in r²SCAN, at Γ in one to three of its cells.", "known_error": "In our tests, mostly on vacancies, H and main-group guests in oxides and nitrides, a site's thermodynamic level in HSE06 moved by 0.05 eV in VASP at the same structures (root mean square), by 0.2 in a cell four times as large, and by 0.2 with 60% more starts, which moved a mean of six sites by 0.1. Most hardly moved, and a few by 1 eV or more. Those starts moved HSE06's vertical levels by 0.4 eV, and formation energies in both HSE06 and r²SCAN by 0.2, apart from two sites in Si₃N₄. Where we compared them, HSE06's gaps of such cells lay from about 1.5 eV under measured ones (SiO₂ and AlN) to about 1 over (Nb₂O₅), so whether a level near an edge is in a real film's gap isn't settled.", "check_against_measurements": "In HSE06, eleven vertical levels in amorphous oxides were 0.9 eV from measured absorption, photoemission and detrapping energies (root mean square), which misses our bar of 0.6, though an absorption also has the attraction that these leave out. The error in a change was 1.2 eV, against 2.1 for predicting none. HSE06's thermodynamic levels in two silicate glasses failed against redox potentials in melts: under 80% of pairs were in order, and changes were worse than predicting none. A melt compensates each charge and these cells don't, and the errors follow the defect's charge, by about 1 eV for each unit.", "definitions": "A level is the Fermi level at which two relaxed charges are equal in energy, whatever barrier lies between them. A vertical level keeps the atoms of its first charge, and has no attraction between electron and hole. Each method's edges are its own highest filled and lowest empty levels of the same cell with nothing added. They can be tail states, and they and the film's own traps can lie on the miscoordinated atoms that a fast quench leaves. U is the level at which a charge gains an electron less that at which it loses one. It is given only at sites where every carrier is on or beside the defect, so its mean needn't be the difference of the mean levels. A carrier counts as spread if under about half of it lies in a sphere of 15 atoms' volume. So small a cell can't hold a shallow, hydrogen-like state. A state with no unpaired electron is spin-restricted. Each method has its own state of each charge, which is the lowest that it found, except that one with a spread carrier has to be 0.7 eV lower to count, and one with a carrier trapped elsewhere 0.5 eV. Charges that weren't tried can be lower, as the film itself can trap further carriers. A bond is any contact within 0.45 Å of the covalent radii's sum that no third atom bridges at over 80°. Formation energies have the Fermi level at the method's own valence edge, and exchange atoms with H₂ molecules and O₂ molecules. They leave out what the glass itself gained, where undoing the defect shows a gain. An atom's spin or share is that in its Voronoi cell.", "charges_tried": ["+1", "0", "−1"], "site": "3 of 6", "place_angstrom": [1.69, 6.77, 1.56], "bonds_of_the_O_that_was_there_in_r2scan": "Sc at 2.04, Sc at 2.08, Sc at 2.08, Sc at 2.21 Å", "the_host_cells_atoms_by_number_of_bonds_in_r2scan": {"O": {"3": 7, "4": 50, "5": 6}, "Sc": {"5": 7, "6": 29, "7": 6}}, "structure_before_relaxing_made_from_the_r2scan_host": {"lattice_angstrom": [[10.972, 0.239, -0.041], [0.236, 10.695, 0.01], [-0.048, 0.009, 10.808]], "positions_angstrom": {"O1": [4.18, 3.76, 8.28], "O2": [5.96, 6.38, 5.42], "O3": [0.23, 6.99, 4.33], "O4": [0.62, 2.57, 6.99], "O5": [9.85, 4.39, 8.11], "O6": [0.27, 7.98, 7.55], "O7": [0.22, 4.17, 4.36], "O8": [7.71, 6.17, 3.17], "O9": [1.71, 3.65, 9.35], "O10": [9.76, 1.34, 1.84], "O11": [8.09, -0.69, 7.94], "O12": [7.61, 0.47, 4.57], "O13": [7.88, 9.4, 2.67], "O14": [1.5, 1.31, 2.19], "O15": [1.94, 10.64, 6.9], "O16": [4.22, 0.92, 4.02], "O17": [9.3, 4.05, 2.15], "O18": [-0.25, 9.26, 2.39], "O19": [7.07, 4.14, 0.46], "O20": [6.58, 1.28, 6.84], "O21": [6.93, 5.18, 7.94], "O22": [2.82, 6.62, 3.83], "O23": [0.93, 1.33, 10.35], "O24": [1.37, 5.54, 7.01], "O25": [4.03, 7.01, 0.28], "O26": [11.72, 9.63, -0.66], "O27": [4.0, 6.42, 8.24], "O28": [6.54, 8.11, 7.61], "O29": [8.19, 8.28, 5.46], "O30": [10.54, 9.99, 5.22], "O31": [5.22, 7.27, 2.76], "O32": [5.82, 3.65, 5.78], "O33": [2.28, 9.43, 1.46], "O34": [6.67, 1.41, 1.3], "O35": [9.64, 6.09, 6.08], "O36": [5.17, 10.01, 1.73], "O37": [3.79, 4.3, 0.58], "O38": [10.69, 11.37, 8.3], "O39": [10.3, 1.82, 4.45], "O40": [3.21, 4.38, 5.56], "O41": [4.7, 4.45, 3.07], "O42": [3.5, 8.24, 6.4], "O43": [3.96, 1.74, 12.04], "O44": [5.71, 9.26, 9.97], "O45": [1.3, 6.37, 9.72], "O46": [8.92, 2.56, 9.82], "O47": [8.96, 7.36, 8.43], "O48": [3.56, 0.89, 9.41], "O49": [3.49, 1.9, 6.35], "O50": [9.5, 5.49, 10.38], "O51": [1.06, 3.85, 1.47], "O52": [8.34, 4.19, 4.85], "O53": [7.43, 7.45, 0.47], "O54": [6.28, 1.52, 9.4], "O55": [2.64, -1.31, 4.02], "O56": [9.92, 6.72, 1.88], "O57": [9.0, 9.52, 10.46], "O58": [2.86, 8.79, 9.02], "O59": [5.72, 9.3, 4.69], "O60": [5.0, 10.31, 7.2], "O61": [8.97, 2.26, 6.78], "O62": [6.28, 2.6, 3.51], "Sc63": [11.25, 5.75, 11.49], "Sc64": [3.24, 5.11, 9.64], "Sc65": [3.38, 10.79, 2.51], "Sc66": [5.12, 5.11, 7.04], "Sc67": [10.87, 2.71, 8.92], "Sc68": [2.15, 8.03, 10.79], "Sc69": [1.43, 8.18, 3.07], "Sc70": [5.54, 8.17, 0.94], "Sc71": [7.47, 2.34, 5.36], "Sc72": [6.38, 11.13, 3.12], "Sc73": [3.35, -0.17, 5.74], "Sc74": [2.03, 10.66, 8.92], "Sc75": [9.13, 8.59, 1.39], "Sc76": [4.24, 7.82, 4.6], "Sc77": [8.17, 4.42, 9.31], "Sc78": [-0.04, 2.64, 2.84], "Sc79": [10.2, 9.48, 8.8], "Sc80": [10.64, 6.22, 8.31], "Sc81": [-0.76, 7.9, 5.8], "Sc82": [5.21, 0.51, -0.06], "Sc83": [6.48, 4.84, 4.14], "Sc84": [7.56, 8.52, 9.39], "Sc85": [4.33, 2.88, 4.68], "Sc86": [2.22, 7.37, 7.64], "Sc87": [1.61, 5.48, 4.97], "Sc88": [9.98, 3.91, 6.11], "Sc89": [9.64, 5.66, 3.78], "Sc90": [8.02, 1.26, 8.33], "Sc91": [7.74, 6.69, 6.81], "Sc92": [9.41, 0.14, 3.63], "Sc93": [11.11, 11.64, 6.27], "Sc94": [8.35, 2.48, 0.98], "Sc95": [6.69, -0.76, 6.32], "Sc96": [8.23, 5.66, 1.2], "Sc97": [5.38, 3.2, 1.54], "Sc98": [2.4, 3.46, 7.21], "Sc99": [3.68, 5.93, 2.04], "Sc100": [4.72, 8.59, 8.21], "Sc101": [2.25, 2.61, 11.27], "Sc102": [7.01, 8.0, 3.85], "Sc103": [4.85, 1.64, 7.94], "Sc104": [0.61, 10.67, 1.03], "H105": [1.69, 6.77, 1.56]}}, "gap_in_hse06_ev": 5.31, "gap_in_r2scan_ev": 3.99, "levels": [{"charges": "+1/0", "above_valence_edge_in_hse06_ev": 4.69, "below_conduction_edge_in_hse06_ev": 0.62, "above_valence_edge_in_r2scan_ev": 3.78, "notes_on_hse06": ["Here the spin changes on the atoms beside the H, and hardly on the H itself."]}, {"charges": "0/−1", "above_valence_edge_in_hse06_ev": 4.68, "below_conduction_edge_in_hse06_ev": 0.63, "above_valence_edge_in_r2scan_ev": 3.77, "notes_on_hse06": ["Here a carrier lies mainly on the film's atoms beyond the defect's first neighbours at charge −1, in a trap that the film has anyway or that the defect made."]}, {"charges": "+1/−1", "above_valence_edge_in_hse06_ev": 4.68, "below_conduction_edge_in_hse06_ev": 0.63, "above_valence_edge_in_r2scan_ev": 3.77, "notes_on_hse06": ["Here a carrier lies mainly on the film's atoms beyond the defect's first neighbours at charge −1, in a trap that the film has anyway or that the defect made."]}], "vertical_levels": [{"from_charge": "0", "to_charge": "+1", "above_valence_edge_in_hse06_ev": 3.63, "below_conduction_edge_in_hse06_ev": 1.68}], "states_in_hse06": [{"charge": "+1", "unpaired_electrons": 0, "lowest_of_the_charges_tried_at_fermi_levels": "below 4.68 eV", "formation_energy_in_hse06_ev": 1.12, "formation_energy_in_r2scan_ev": 2.1, "correction_included_in_hse06_ev": 0.04, "bonds_of_the_added_H": "Sc at 2.08, Sc at 2.09, Sc at 2.19, Sc at 2.46 Å", "unpaired_electrons_tried_in_either_method": [0], "starts": {"HSE06": 1, "r²SCAN": 7}, "largest_force_ev_per_angstrom": 0.021, "relaxed_positions_of_atoms_that_moved_over_0.15_angstrom": {"O22": [2.76, 6.66, 3.69]}}, {"charge": "0", "unpaired_electrons": 1, "carriers": "on or beside the defect", "formation_energy_in_hse06_ev": 5.81, "formation_energy_in_r2scan_ev": 5.89, "bonds_of_the_added_H": "Sc at 2.06, Sc at 2.08, Sc at 2.21, Sc at 2.25 Å", "atoms_with_most_spin": [{"atom": "Sc63", "spin": 0.22, "from_the_added_atom_angstrom": 2.1, "bonds": "O at 2.00, O at 2.02, O at 2.05, H at 2.06, O at 2.27 Å"}, {"atom": "Sc68", "spin": 0.18, "from_the_added_atom_angstrom": 2.1, "bonds": "O at 2.05, O at 2.07, O at 2.07, H at 2.08, O at 2.12, O at 2.14 Å"}, {"atom": "H105", "spin": 0.1}], "other_minima": [{"uncorrected_energy_over_this_in_hse06_ev": -0.12, "unpaired_electrons": 1, "carriers": "some trapped elsewhere in the film"}], "unpaired_electrons_tried_in_either_method": [1], "starts": {"HSE06": 2, "r²SCAN": 10}, "largest_force_ev_per_angstrom": 0.046}, {"charge": "−1", "unpaired_electrons": 0, "carriers": "some trapped elsewhere in the film", "lowest_of_the_charges_tried_at_fermi_levels": "above 4.68 eV", "formation_energy_in_hse06_ev": 10.49, "formation_energy_in_r2scan_ev": 9.65, "correction_included_in_hse06_ev": 0.2, "bonds_of_the_added_H": "Sc at 2.05, Sc at 2.09, Sc at 2.12 Å", "trapped_pairs": [{"what": "a pair of electrons", "mainly_on": [{"atom": "Sc83", "share": 0.19, "from_the_added_atom_angstrom": 6.0, "bonds": "O at 2.08, O at 2.16, O at 2.16, O at 2.18, O at 2.32, O at 2.34 Å"}, {"atom": "Sc97", "share": 0.18, "from_the_added_atom_angstrom": 5.5, "bonds": "O at 2.17, O at 2.17, O at 2.19, O at 2.23, O at 2.23, O at 2.26 Å"}, {"atom": "Sc96", "share": 0.17, "from_the_added_atom_angstrom": 4.7, "bonds": "O at 2.06, O at 2.12, O at 2.12, O at 2.15, O at 2.26, O at 2.34 Å"}, {"atom": "Sc99", "share": 0.12, "from_the_added_atom_angstrom": 2.8, "bonds": "O at 1.97, O at 2.10, O at 2.14, O at 2.15, O at 2.16 Å"}]}], "other_minima": [{"uncorrected_energy_over_this_in_hse06_ev": 0.11, "unpaired_electrons": 2}, {"uncorrected_energy_over_this_in_hse06_ev": 0.22, "unpaired_electrons": 0}, {"uncorrected_energy_over_this_in_hse06_ev": 0.42, "unpaired_electrons": 2}], "unpaired_electrons_tried_in_either_method": [0, 2], "starts": {"HSE06": 5, "r²SCAN": 17}, "largest_force_ev_per_angstrom": 0.019, "relaxed_positions_of_atoms_that_moved_over_0.15_angstrom": {"O8": [7.8, 6.28, 3.29], "O19": [7.16, 4.03, 0.25], "O22": [2.79, 6.66, 3.66], "O25": [3.92, 7.05, 0.4], "O40": [3.27, 4.48, 5.69], "O41": [4.41, 4.24, 3.21], "Sc63": [11.1, 5.7, 11.47], "Sc96": [8.02, 5.58, 1.31], "Sc99": [3.96, 5.81, 2.1], "H105": [1.42, 6.92, 1.52]}}]}